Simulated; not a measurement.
{"formula": "AlV3O9", "space_group": "C2/c", "property": "point defect", "of": {"defect": "Mo on V's site", "site": ["V", "8f", 0.1248, 0.1031, 0.1823]}, "method": {"name": "HSE06 supercell at one k-point, with the atoms held where r²SCAN left them after a search in PBEsol, and corrected for its size", "program": "VASP 6.6.1, with our DFT code for the band gap and the permittivities, and pydefect 0.10.1 for the correction"}, "notes": ["Charges from +1 to −1 were calculated, in a supercell of 78 atoms whose images lie 9.8 Å apart. There, at one mean-value k-point, away from Γ, VASP relaxed eleven defect structures with PBEsol, and then, with r²SCAN, the best at each charge that the defect held. A relaxation stops, often at its first step in the second functional, once it is predicted to gain under 4 meV more in the first or 8 meV in the second, and that gain is counted. One that runs out of steps may have up to 50 meV left. The size correction (after Kumagai and Oba) uses a static permittivity of 8.2 to 9.3 by axis. Of two sites it is on the one that is lowest at a charge of +1, by 0.09 eV in PBEsol. Its other charges were started only there, and on another site its levels may differ.", "Only the nearest neighbours are listed, so longer bonds may be left out.", "In such a compound of V, HSE06's gap may be too wide as well as too narrow, and the levels' depths err with it.", "The remaining notes are on the crystal's structure and ground state.", "In our tests on thirteen oxides of pentavalent V, the gap in r²SCAN was from 13% narrower than the measured one to 30% wider, and more often wider."], "caution": "Some of these results are doubtful; see the notes after them.", "structure": {"cell": {"a": 13.834, "b": 6.854, "c": 9.838, "beta": 125.85}, "sites": [["Al", "4c", 0.25, 0.25, 0], ["V", "4e", 0, 0.4858, 0.25], ["V", "8f", 0.1248, 0.1031, 0.1823], ["O", "4a", 0, 0, 0], ["O", "8f", 0.0734, 0.3337, 0.1939], ["O", "8f", 0.1033, 0.3762, 0.9076], ["O", "8f", 0.1693, 0.0355, 0.8476], ["O", "8f", 0.2333, 0.1294, 0.1586]], "relaxed_in": "r²SCAN", "starting_structure": "a calculated one from the Alexandria database"}, "values": {"host_band_gap_eV": 3.9, "stable_charges": [1, 0], "further_charges_may_be_stable": true, "transition_levels": [{"charges": "+1/0", "above_valence_band_eV": 3.03, "below_conduction_band_eV": 0.87}]}, "ground_state": {"method": "r²SCAN", "program": "our DFT code", "energy_above_hull_meV_per_atom": 7, "magnetic_order": "none"}, "notes_on_the_results": {"notes": ["VASP then ran HSE06 on two of the defect's structures and on the perfect cell, with the atoms held. Those are the states that were stable in r²SCAN or might become so, with any other spin that lay lowest in PBEsol but that neither of the two could hold, and the hybrid hasn't tested any other charge. The valence-band top is the perfect cell's highest level, moved by r²SCAN's step from its k-point to the true top, and the gap of 3.9 eV is HSE06's by our DFT code.", "As the Fermi level rises through the gap, the defect's charge goes from +1 to 0. (+1/0) lies 3.03 eV above the valence-band top and 0.87 eV below the conduction-band bottom. No negative state was found to be stable in the gap.", "Counting from the valence-band top, the study from r²SCAN's energies, in the same gap, has (+1/0) at 3.01 eV.", "At a charge of +1, it has 4 O at 1.72 to 1.80 Å, where V had 4 O at 1.66 to 1.76 Å. At a charge of 0, with one unpaired electron and 56% of the atoms' spin on one V, it has 4 O at 1.74 to 1.83 Å, where V had 4 O at 1.66 to 1.76 Å.", "At a charge of 0, HSE06 leaves a force of 1.8 eV/Å, net of any in the perfect cell, on an atom, so that state might gain up to some tenths of an eV by relaxing.", "Where Mo has a partly filled d or f shell, its levels are less sure, since its structures and spins come from semilocal functionals, and a hybrid too can misplace such a shell. At a charge of −1 the extra electrons spread widely from each of the search's usual starting structures that settled in PBEsol, whose conduction band lies too low. So four distorted starting structures were relaxed again at a k-point where that band lies 0.11 eV higher. None gave a settled structure with those electrons localised in the gap. A DX centre isn't ruled out."], "on_the_method": {"known_error": "Twenty donors' levels were 0.13 eV from measured ones on average, but the eight deeper than 0.1 eV were 0.3 off and the worst 1.2."}}, "run_times": {"this_property": ["Our DFT code, r²SCAN single point (26 atoms, 30 k-points): 6 s on 4 vCPUs (AMD EPYC 9R45).", "Our DFT code, HSE06 single point with band energies (26 atoms, 30 k-points, bands at 2 k-points): 2.6 min on 16 vCPUs (AMD EPYC).", "Our DFT code, r²SCAN single point with band energies (26 atoms, 60 k-points, bands at 4 k-points): 9 s on 16 vCPUs (AMD EPYC).", "Our DFT code, r²SCAN DFPT Γ-point phonons, permittivity and Born charges with their ground state (26 atoms, 45 k-points, further k-points of its own for the field's response): 61 s on 16 vCPUs (AMD EPYC).", "pydefect, finite-size charge corrections, 12 runs: 2 to 4 s each on 4 vCPUs, summing to 30 s.", "Its runs, timed or not, include those on the perfect crystal, and the semilocal search for the defect's structures."]}}